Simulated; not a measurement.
{"formula": "Ba2CdUO6", "space_group": "Fm-3m", "property": "dielectric response", "method": {"name": "r²SCAN perturbation theory, at 0 K", "program": "dft", "known_error": "In our tests against measurements, in r²SCAN, electronic permittivities under 5, in transition metals' compounds, were typically 10% off (4 crystals), but no tested crystal had Pa or a heavier actinide."}, "notes": ["The indices and the reflectance, at normal incidence, hold well below the gap and above the vibrations, and the polarisability is by Clausius and Mossotti's relation.", "Tensors have x along a and y in the plane of a and b, and a Born tensor is that of the atom at its site's listed position, with a row for each direction of the field.", "The listed frequencies are harmonic, at Γ and transverse, with each degenerate set given once, and a negative one is imaginary. Stability away from Γ wasn't calculated.", "The values leave out spin–orbit coupling.", "The remaining notes are on the crystal's structure and ground state.", "A real form can lie above another if it is made at high pressure or temperature. DFT can also misrank two forms, as r²SCAN puts rutile above anatase, and hcp Co above bcc.", "Where empty 5f levels set the gap, that in r²SCAN can be far narrower than a hybrid functional's, and we haven't tested it against measurement.", "With spin–orbit coupling a gap in r²SCAN is usually too narrow, so it needn't be nearer the real one than the gap without."], "caution": "Some of these results are doubtful; see the notes after them.", "structure": {"cell": {"a": 8.651}, "sites": [["Ba", "8c", 0.25, 0.25, 0.25], ["Cd", "4a", 0, 0, 0], ["U", "4b", 0.5, 0.5, 0.5], ["O", "24e", 0.2606, 0, 0]], "relaxed_in": "r²SCAN", "starting_structure": "a calculated one from the Materials Project"}, "values": {"static_permittivity": null, "electronic_permittivity": 4.34, "ionic_permittivity": null, "refractive_index": 2.08, "principal_refractive_indices": [2.084, 2.084, 2.084], "birefringence": 0.0, "reflectance_below_the_gap": 0.124, "electronic_polarisability_Å3_per_formula_unit": 20.4, "static_permittivity_tensor": null, "electronic_permittivity_tensor": [[4.34, 0, 0], [0, 4.34, 0], [0, 0, 4.34]], "born_charges_e": [{"site": "Ba", "mean": 2.74}, {"site": "Cd", "mean": 2.92}, {"site": "U", "mean": 5.35}, {"site": "O", "mean": -2.29, "tensor": [[-3.76, 0, 0], [0, -1.56, 0], [0, 0, -1.56]]}], "infrared_active_frequencies_cm-1": [61, 169, 249, 580], "permittivity_that_each_adds": null, "other_optical_frequencies_cm-1": [-134, 70, 175, 304, 408, 765], "highest_polar_longitudinal_frequency_cm-1": 691}, "ground_state": {"method": "r²SCAN", "program": "dft", "energy_above_hull_meV_per_atom": 20, "magnetic_order": "none"}, "notes_on_the_results": {"notes": ["The static permittivity is too unsure to count as a result. A vibration at Γ is imaginary, at 134i cm⁻¹, so in r²SCAN the crystal would distort, unless zero-point motion or heat holds it. The ions' response holds only at a minimum. Moving the atoms along the vibration at 134i cm⁻¹ would lower the space group to I4/m, R-3 or C2/m, or further, depending on how its components are combined. As calculated, the static permittivity would be 39.2.", "The lowest optical vibration's kinetic energy is 100% O, and the highest one's 100% O.", "The structure's symmetry forbids piezoelectricity.", "The remaining notes are on the crystal's structure and ground state.", "The crystal lies 20 meV per atom above another structure of this formula, one from OQMD in space group C2/m."]}, "run_times": {"this_property": ["r²SCAN DFPT Γ-point phonons, permittivity and Born charges with their ground state (10 atoms, 5×5×5 k-mesh, 6×6×6 k-mesh for the field's response in a reduced basis, 10×10×10 k-mesh for the sum of the electric susceptibility): 1.9 min on 16 vCPUs (AMD EPYC)."]}}